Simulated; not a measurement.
{"formula": "La4IrPSe2", "space_group": "P2/m", "property": "electric field gradients and quadrupole couplings", "method": {"name": "r²SCAN+rVV10", "program": "dft", "known_error": "These runs use's own PAW data, which differ from the ground state's."}, "notes": ["The gradients are for atoms at rest. Vzz is the tensor's principal value of largest size. A coupling is the size of eQVzz/h, for the isotope's tabulated quadrupole moment Q (Stone, IAEA, INDC(NDS)-0833, 2021). A site's number counts its element's sites in the structure's order.", "Spin–orbit coupling is left out, which can move the gradients at and beside Ir. In our tests it moved some heavy elements' by next to nothing, and Bi's in Bi₂Se₃ by over half."], "caution": "Some of these results are doubtful; see the notes after them.", "structure": {"cell": {"a": 7.383, "b": 4.238, "c": 7.502, "beta": 107.73}, "sites": [["La", "2m", 0.2436, 0, 0.776], ["La", "2n", 0.2436, 0.5, 0.2334], ["Ir", "1a", 0, 0, 0], ["P", "1e", 0.5, 0.5, 0], ["Se", "1f", 0, 0.5, 0.5], ["Se", "1g", 0.5, 0, 0.5]], "relaxed_in": "r²SCAN+rVV10", "starting_structure": "a calculated one from the Alexandria database"}, "values": {"sites": {"La1": {"Vzz_1e21_V_per_m2": 7.89, "asymmetry": 0.18, "isotope": "139La", "quadrupole_coupling_size_MHz": 39.3, "highest_NQR_line_MHz": 8.39}, "La2": {"Vzz_1e21_V_per_m2": 3.11, "asymmetry": 0.39, "isotope": "139La", "quadrupole_coupling_size_MHz": 15.5, "highest_NQR_line_MHz": 3.26}, "Ir": {"Vzz_1e21_V_per_m2": 35.8, "asymmetry": 0.22, "Vzz_axis": "towards a neighbouring La", "isotope": "191Ir", "quadrupole_coupling_size_MHz": 706, "highest_NQR_line_MHz": 356}, "P": {"Vzz_1e21_V_per_m2": -1.66, "asymmetry": 0.61}, "Se1": {"Vzz_1e21_V_per_m2": -3.3, "asymmetry": 0.36}, "Se2": {"Vzz_1e21_V_per_m2": 1.76, "asymmetry": 0.16}}}, "ground_state": {"method": "r²SCAN+rVV10", "program": "dft", "energy_above_hull_meV_per_atom": 48, "magnetic_order": "none"}, "notes_on_the_results": {"notes": ["By Löwdin's projections in the DFT code, Ir's d orbitals hold 8.15 electrons, and dxy + dx²−y² − (dxz + dyz)/2 − dz² is +0.09, with z along the axis of Vzz. These counts move charge from anions to cations, so they compare only between sites with like neighbours, and to about 0.03 electron. A positive imbalance makes Vzz more positive, but uneven p orbitals, which aren't counted, often outweigh it.", "The gradient at Ir is less sure than the known error says.", "At La1, La2, P, Se1 and Se2, a coarser mesh of k-points may change the gradient by up to a quarter, or by 0.04 × 10²¹ V/m² where it is small."]}, "run_times": {"this_property": ["r²SCAN+rVV10 single point with electric field gradients (8 atoms, 1,760 k-points): 45 s on 16 vCPUs (Intel Xeon).", "r²SCAN+rVV10 single point with electric field gradients on a coarser k-mesh as a check (8 atoms, 864 k-points): 3.3 min on 4 vCPUs (Intel Xeon).", "r²SCAN+rVV10 single point (8 atoms, 384 k-points): 15 s on 16 vCPUs (AMD EPYC).", "Together these used 29 vCPU-minutes."]}}